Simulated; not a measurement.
{"formula": "AlRuIrO6", "space_group": "P-31c", "property": "magnetic ground state among collinear orders", "method": {"name": "r²SCAN", "program": "dft", "known_error": "On oxides and halides that come out as metals without a U in our tests, it told rightly whether a magnet has a net moment or is an antiferromagnet in 25 of 44, and gave moments to 32 of 38 that have no magnetic order. Its competing phases and elements may have used any of our builds. Put on one zero, their energies agreed within 0.13 meV per atom in nine of ten, but about one magnetic run in fifty ended in another state."}, "notes": ["The moments are spins alone, and a site's is that within a sphere whose radius is about 0.4 of its atom's shortest bond. That holds only a third to three quarters of a 4d or 5d ion's spin.", "The values with spin–orbit coupling rest on a further run, with no atom moved and the spins started along c. All the others leave it out.", "The polarisation is averaged over about 0.1 eV.", "Without a U, r²SCAN can turn an insulating oxide or halide with moments into a metal.", "The magnetic orders were compared without spin–orbit coupling, which is strong on Ru, and can change which is lowest.", "r²SCAN can give a metal moments that are too large, or that the real one lacks, and can choose the wrong order."], "caution": "Some of these results are doubtful; see the notes after them.", "structure": {"cell": {"a": 4.919, "c": 8.394}, "sites": [["Al", "2c", "1/3", "2/3", 0.25], ["Ru", "2b", 0, 0, 0], ["Ir", "2d", "2/3", "1/3", 0.25], ["O", "12i", 0.0138, 0.3434, 0.1278]], "relaxed_in": "r²SCAN", "starting_structure": "a calculated one from the Alexandria database"}, "values": {"magnetic_order": "ferromagnetic", "kind_of_order_is_decided_in_this_method": true, "net_moment_μB_per_formula_unit": 1.93, "magnetisation_T": 0.26, "site_moments_μB": {"Ru": 1.12, "Ir": -0.07, "O": 0.09}, "spin_polarisation_at_fermi_level_percent": 59, "with_spin_orbit": {"sizes_of_spin_moments_μB": {"Ru": 1.12}, "net_spin_moment_μB_per_formula_unit": 2.14}, "without_it_on_the_same_k_points": {"sizes_of_spin_moments_μB": {"Ru": 1.12}, "net_spin_moment_μB_per_formula_unit": 1.96}, "list_of_orders": [{"order": "parallel spins", "energy_meV_per_magnetic_atom": 0}, {"order": "spins opposed in all of the Ru–Ru pairs at 4.20 Å and none at 4.92 Å", "energy_meV_per_magnetic_atom": 11.7}, {"order": "spins opposed in none of the Ru–Ru pairs at 4.20 Å and 2/3 at 4.92 Å", "energy_meV_per_magnetic_atom": 13.8}, {"order": "spins opposed in all of the Ru–Ru pairs at 4.20 Å and 2/3 at 4.92 Å", "energy_meV_per_magnetic_atom": 18.8}]}, "ground_state": {"method": "r²SCAN", "program": "dft", "energy_above_hull_meV_per_atom": 82}, "notes_on_the_results": {"notes": ["By their coarse meshes of k-points, the list's energies can be several meV off.", "This is the lowest state found from 12 collinear starts. The list's distances and energies, per Ru, are from rougher runs with fewer k-points, on the structure relaxed from parallel spins. With the two compared states relaxed and with the full k-points, the best other state (spins opposed in all of the pairs at 4.20 Å and 2/3 at 4.92 Å) lies 8.8 meV per Ru higher. The list leaves out further states, from +20 up."]}}